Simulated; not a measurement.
{"formula": "Ag2Sc2HfS6", "space_group": "P-31m", "property": "electric field gradients and quadrupole couplings", "method": {"name": "r²SCAN", "program": "dft", "known_error": "In our tests on 74 crystals, 83 quadrupole couplings of various elements lay typically 10% from the measured ones, and within 25% four times in five, though small ones can be far off."}, "notes": ["The gradients are for atoms at rest. Vzz is the tensor's principal value of largest size. A coupling is the size of eQVzz/h, for the isotope's tabulated quadrupole moment Q (Stone, IAEA, INDC(NDS)-0833, 2021).", "Spin–orbit coupling is left out, which can move the gradients at and beside Hf. In our tests it moved some heavy elements' by next to nothing, and Bi's in Bi₂Se₃ by over half.", "The remaining notes are on the crystal's structure and ground state.", "r²SCAN puts Cu's and Ag's filled d levels too high, so such a compound's gap is typically 0.6 to 1.1 eV too narrow, and can close."], "structure": {"cell": {"a": 6.383, "c": 6.392}, "sites": [["Ag", "2c", "1/3", "2/3", 0], ["Sc", "2d", "1/3", "2/3", 0.5], ["Hf", "1b", 0, 0, 0.5], ["S", "6k", 0.3283, 0, 0.2735]], "relaxed_in": "r²SCAN", "starting_structure": "a calculated one from the Alexandria database"}, "values": {"sites": {"Ag": {"Vzz_1e21_V_per_m2": -0.48, "asymmetry": 0.22}, "Sc": {"Vzz_1e21_V_per_m2": -0.024, "asymmetry": 0.0, "Vzz_axis": "along c", "isotope": "45Sc", "quadrupole_coupling_size_MHz": 0.13, "highest_NQR_line_MHz": 0.028}, "Hf": {"Vzz_1e21_V_per_m2": -1.59, "asymmetry": 0.01, "isotope": "177Hf", "quadrupole_coupling_size_MHz": 129, "highest_NQR_line_MHz": 27.7}, "S": {"Vzz_1e21_V_per_m2": -3.19, "asymmetry": 0.4, "isotope": "33S", "quadrupole_coupling_size_MHz": 5.35, "highest_NQR_line_MHz": 2.75}}}, "ground_state": {"method": "r²SCAN", "program": "dft", "energy_above_hull_meV_per_atom": 20, "magnetic_order": "none"}, "notes_on_the_results": {"notes": ["The remaining notes are on the crystal's structure and ground state.", "The crystal's relaxation began in space group C2/m with 11 atoms in the primitive cell, and ended within 0.03 Å of the higher symmetry of space group P-31m."]}, "run_times": {"this_property": ["r²SCAN single point with electric field gradients (11 atoms, 180 k-points): 27 s on 4 vCPUs (AMD EPYC)."]}}